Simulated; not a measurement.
{"formula": "Cs2Ag2TiS4", "space_group": "P4_2/mcm", "property": "the gap and the moments in a hybrid functional", "method": {"name": "a hybrid functional, starting from the crystal as relaxed in r²SCAN+rVV10", "program": "dft", "settings": {"hybrid": "r2SCAN0"}, "run_in": "r²SCAN0", "as_run": ["The DFT code calculated the crystal as relaxed in r²SCAN+rVV10, with no atom moved, in r²SCAN0, which has 25% exact exchange at every range, with the rest of exchange and correlation from r²SCAN."], "in_general": "Bands and any moments are made self-consistent in the hybrid from the ground state's magnetic order, with atoms held and without spin–orbit coupling. The less a crystal screens, the more exact exchange it needs. In our tests against 125 nonmagnetic solids' measured gaps, HSE06 was mostly nearer where PBE0 gave under 5 eV, which averaged 0.5 too wide. PBE0 was nearer above. Beyond 6.5 eV both fell short. The DFT code gives the levels and the moments, and our own scripts find the band edges among them."}, "notes": ["The DFT code calculated the crystal as relaxed in r²SCAN+rVV10, with no atom moved, in r²SCAN0, which has 25% exact exchange at every range, with the rest of exchange and correlation from r²SCAN."], "structure": {"cell": {"a": 6.005, "c": 13.597}, "sites": [["Cs", "4i", 0.2714, 0.2714, 0], ["Ag", "4e", 0, 0.5, 0.25], ["Ti", "2b", 0, 0, 0.25], ["S", "8o", 0.2158, 0.2158, 0.3513]], "relaxed_in": "r²SCAN+rVV10", "starting_structure": "a measured one from the Crystallography Open Database"}, "values": {"band_gap_by_r²SCAN0_in_eV": 3.23}, "notes_on_the_results": {"notes": ["Band gap (r²SCAN0): 3.23 eV, indirect, from M to Γ. The least direct gap is 3.78 eV, at M. r²SCAN+rVV10's own gap is 1.75 eV, and its least direct gap is 2.08 eV."]}, "run_times": {"this_calculation": ["r²SCAN0 single point with band energies (18 atoms, 18 k-points, bands at 4 k-points): 47 s on 16 vCPUs (AMD EPYC)."]}}